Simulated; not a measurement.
{"series": "Core levels after adsorption of pyridine on amorphous Al₂O₃", "what_changes": "how the surface is ended", "about": "These values are gathered from the members' own records, and the series may have further members that aren't given here. A pair of members is compared in the methods that have both. The methods disagree on it if two put it in opposite orders, each by more than any stated margin, and it's otherwise too close to tell if one is within that margin. Signs are counted likewise. A percentage is null where the mean size is within the margin. Agreement between methods doesn't show that they're right.", "quantities": [{"quantity": "N 1s binding energy from the clean face's vacuum level, in eV", "methods_and_checks": ["Plane-wave PAW DFT in VASP 6.6.1, as the difference of total energies with and without a core hole, corrected on a surface for the hole's periodic images. Each functional takes the same structure, which r²SCAN+rVV10 in our DFT code relaxed, mostly from a learned potential's proposal. Each element's binding energies are tied to one measured line, so the functionals' agreement on their size shows little, and it's their changes between members that test them. The runs have a frozen core, and on our test molecules r²SCAN's 2p shifts of Al, Si, P and S were on average 6 to 7% larger than all-electron PySCF's, by up to 0.6 eV, and some metals' were off by as large a share or more. A small shift whose initial- and final-state parts nearly cancel can be off by a larger one. A member with unlike atoms of an element gives the sort that its note names. Unless the quantity names an element, that atom can be of another element from one member to the next, as the one that binds comes first. Outside metals each face has its own zero, its vacuum level, so a change of binding energy between faces includes that of their potentials, and spectra wouldn't show it as it stands. Members can differ in their site and coverage, and their own records have the known errors."], "members": [{"member": "bare amorphous Al₂O₃", "note": "1s of N in pyridine, bonded to 2 C, and to Al of the surface; its own record has a doubt. Its energy was slow to settle, probably as electrons drifted into a level that the hole pulls down, so every functional's value may include some or all of that transfer. Its values, but for PBEsol's, are from a second start, which stops sooner, with less transfer of electrons, and where a transfer is real the first may be the better.", "r²SCAN": 406.75, "HSE06": 406.86, "PBEsol": 406.75}, {"member": "amorphous Al₂O₃ with 7.2 F per nm²", "note": "1s of N in pyridine, bonded to 2 C, and to Al of the surface; its sort is unchecked against measurements", "r²SCAN": 406.74, "HSE06": 406.82, "PBEsol": 406.79}, {"member": "amorphous Al₂O₃ with 7.2 OH per nm²", "note": "1s of N in pyridine, bonded to 2 C, and to Al of the surface", "r²SCAN": 405.54, "HSE06": 405.61, "PBEsol": 405.57}], "agreement": {"margin": 0.1, "all methods": {"on_each_member's_sign": {"agree": 3, "disagree": 0}, "on_each_pair's_order": {"agree": 2, "disagree": 0, "too_close_to_tell": 1}}, "HSE06 against r²SCAN": {"on_each_member's_sign": {"agree": 3, "disagree": 0}, "on_each_pair's_order": {"agree": 2, "disagree": 0, "too_close_to_tell": 1}, "mean_difference": 0.0867, "mean_absolute_difference_as_percent_of_the_mean_size": 0.0, "mean_absolute_difference_in_changes_between_members_as_percent_of_their_mean_size": 3.3}, "PBEsol against r²SCAN": {"on_each_member's_sign": {"agree": 3, "disagree": 0}, "on_each_pair's_order": {"agree": 2, "disagree": 0, "too_close_to_tell": 1}, "mean_difference": 0.0267, "mean_absolute_difference_as_percent_of_the_mean_size": 0.0, "mean_absolute_difference_in_changes_between_members_as_percent_of_their_mean_size": 4.1}}}, {"quantity": "shift from free pyridine's N bonded to 2 C, in eV", "methods_and_checks": ["Plane-wave PAW DFT in VASP 6.6.1, as the difference of total energies with and without a core hole, corrected on a surface for the hole's periodic images. Each functional takes the same structure, which r²SCAN+rVV10 in our DFT code relaxed, mostly from a learned potential's proposal. Each element's binding energies are tied to one measured line, so the functionals' agreement on their size shows little, and it's their changes between members that test them. The runs have a frozen core, and on our test molecules r²SCAN's 2p shifts of Al, Si, P and S were on average 6 to 7% larger than all-electron PySCF's, by up to 0.6 eV, and some metals' were off by as large a share or more. A small shift whose initial- and final-state parts nearly cancel can be off by a larger one. A member with unlike atoms of an element gives the sort that its note names. Unless the quantity names an element, that atom can be of another element from one member to the next, as the one that binds comes first. Outside metals each face has its own zero, its vacuum level, so a change of binding energy between faces includes that of their potentials, and spectra wouldn't show it as it stands. Members can differ in their site and coverage, and their own records have the known errors."], "members": [{"member": "bare amorphous Al₂O₃", "note": "1s of N in pyridine, bonded to 2 C, and to Al of the surface; counted from free pyridine's N bonded to 2 C; its own record has a doubt. Its energy was slow to settle, probably as electrons drifted into a level that the hole pulls down, so every functional's value may include some or all of that transfer. Its values, but for PBEsol's, are from a second start, which stops sooner, with less transfer of electrons, and where a transfer is real the first may be the better.", "r²SCAN": 2.17, "HSE06": 2.24, "PBEsol": 2.06}, {"member": "amorphous Al₂O₃ with 7.2 F per nm²", "note": "1s of N in pyridine, bonded to 2 C, and to Al of the surface; counted from free pyridine's N bonded to 2 C; its sort is unchecked against measurements", "r²SCAN": 2.16, "HSE06": 2.2, "PBEsol": 2.11}, {"member": "amorphous Al₂O₃ with 7.2 OH per nm²", "note": "1s of N in pyridine, bonded to 2 C, and to Al of the surface; counted from free pyridine's N bonded to 2 C", "r²SCAN": 0.96, "HSE06": 0.99, "PBEsol": 0.89}], "agreement": {"margin": 0.1, "all methods": {"on_each_member's_sign": {"agree": 3, "disagree": 0}, "on_each_pair's_order": {"agree": 2, "disagree": 0, "too_close_to_tell": 1}}, "HSE06 against r²SCAN": {"on_each_member's_sign": {"agree": 3, "disagree": 0}, "on_each_pair's_order": {"agree": 2, "disagree": 0, "too_close_to_tell": 1}, "mean_difference": 0.0467, "mean_absolute_difference_as_percent_of_the_mean_size": 2.6, "mean_absolute_difference_in_changes_between_members_as_percent_of_their_mean_size": 3.3}, "PBEsol against r²SCAN": {"on_each_member's_sign": {"agree": 3, "disagree": 0}, "on_each_pair's_order": {"agree": 2, "disagree": 0, "too_close_to_tell": 1}, "mean_difference": -0.0767, "mean_absolute_difference_as_percent_of_the_mean_size": 4.3, "mean_absolute_difference_in_changes_between_members_as_percent_of_their_mean_size": 5.0}}}, {"quantity": "C 1s binding energy from the clean face's vacuum level, in eV", "methods_and_checks": ["Plane-wave PAW DFT in VASP 6.6.1, as the difference of total energies with and without a core hole, corrected on a surface for the hole's periodic images. Each functional takes the same structure, which r²SCAN+rVV10 in our DFT code relaxed, mostly from a learned potential's proposal. Each element's binding energies are tied to one measured line, so the functionals' agreement on their size shows little, and it's their changes between members that test them. The runs have a frozen core, and on our test molecules r²SCAN's 2p shifts of Al, Si, P and S were on average 6 to 7% larger than all-electron PySCF's, by up to 0.6 eV, and some metals' were off by as large a share or more. A small shift whose initial- and final-state parts nearly cancel can be off by a larger one. A member with unlike atoms of an element gives the sort that its note names. Unless the quantity names an element, that atom can be of another element from one member to the next, as the one that binds comes first. Outside metals each face has its own zero, its vacuum level, so a change of binding energy between faces includes that of their potentials, and spectra wouldn't show it as it stands. Members can differ in their site and coverage, and their own records have the known errors."], "members": [{"member": "bare amorphous Al₂O₃", "note": "1s of C in pyridine, bonded to H, N and C", "r²SCAN": 292.73, "HSE06": 292.84, "PBEsol": 292.68}, {"member": "amorphous Al₂O₃ with 7.2 F per nm²", "note": "1s of C in pyridine, bonded to H, N and C; its sort is unchecked against measurements", "r²SCAN": 292.69, "HSE06": 292.79, "PBEsol": 292.67}, {"member": "amorphous Al₂O₃ with 7.2 OH per nm²", "note": "1s of C in pyridine, bonded to H, N and C; its own record has a doubt. Its energy was slow to settle, probably as electrons drifted into a level that the hole pulls down, so every functional's value may include some or all of that transfer. Its values, but for PBEsol's, are from a second start, which stops sooner, with less transfer of electrons, and where a transfer is real the first may be the better.", "HSE06": 291.69, "PBEsol": 291.51}]}, {"quantity": "shift from free pyridine's C bonded to H, N and C, in eV", "methods_and_checks": ["Plane-wave PAW DFT in VASP 6.6.1, as the difference of total energies with and without a core hole, corrected on a surface for the hole's periodic images. Each functional takes the same structure, which r²SCAN+rVV10 in our DFT code relaxed, mostly from a learned potential's proposal. Each element's binding energies are tied to one measured line, so the functionals' agreement on their size shows little, and it's their changes between members that test them. The runs have a frozen core, and on our test molecules r²SCAN's 2p shifts of Al, Si, P and S were on average 6 to 7% larger than all-electron PySCF's, by up to 0.6 eV, and some metals' were off by as large a share or more. A small shift whose initial- and final-state parts nearly cancel can be off by a larger one. A member with unlike atoms of an element gives the sort that its note names. Unless the quantity names an element, that atom can be of another element from one member to the next, as the one that binds comes first. Outside metals each face has its own zero, its vacuum level, so a change of binding energy between faces includes that of their potentials, and spectra wouldn't show it as it stands. Members can differ in their site and coverage, and their own records have the known errors."], "members": [{"member": "bare amorphous Al₂O₃", "note": "1s of C in pyridine, bonded to H, N and C; counted from free pyridine's C bonded to H, N and C", "r²SCAN": 1.39, "HSE06": 1.44, "PBEsol": 1.29}, {"member": "amorphous Al₂O₃ with 7.2 F per nm²", "note": "1s of C in pyridine, bonded to H, N and C; counted from free pyridine's C bonded to H, N and C; its sort is unchecked against measurements", "r²SCAN": 1.35, "HSE06": 1.4, "PBEsol": 1.28}, {"member": "amorphous Al₂O₃ with 7.2 OH per nm²", "note": "1s of C in pyridine, bonded to H, N and C; counted from free pyridine's C bonded to H, N and C; its own record has a doubt. Its energy was slow to settle, probably as electrons drifted into a level that the hole pulls down, so every functional's value may include some or all of that transfer. Its values, but for PBEsol's, are from a second start, which stops sooner, with less transfer of electrons, and where a transfer is real the first may be the better.", "HSE06": 0.3, "PBEsol": 0.11}]}, {"quantity": "shift from free pyridine's C bonded to H and 2 C, in eV", "methods_and_checks": ["Plane-wave PAW DFT in VASP 6.6.1, as the difference of total energies with and without a core hole, corrected on a surface for the hole's periodic images. Each functional takes the same structure, which r²SCAN+rVV10 in our DFT code relaxed, mostly from a learned potential's proposal. Each element's binding energies are tied to one measured line, so the functionals' agreement on their size shows little, and it's their changes between members that test them. The runs have a frozen core, and on our test molecules r²SCAN's 2p shifts of Al, Si, P and S were on average 6 to 7% larger than all-electron PySCF's, by up to 0.6 eV, and some metals' were off by as large a share or more. A small shift whose initial- and final-state parts nearly cancel can be off by a larger one. A member with unlike atoms of an element gives the sort that its note names. Unless the quantity names an element, that atom can be of another element from one member to the next, as the one that binds comes first. Outside metals each face has its own zero, its vacuum level, so a change of binding energy between faces includes that of their potentials, and spectra wouldn't show it as it stands. Members can differ in their site and coverage, and their own records have the known errors."], "members": [{"member": "bare amorphous Al₂O₃", "note": "1s of C in pyridine, bonded to H and 2 C; the mean of 2 at 1.31 and 1 at 1.40 in r²SCAN; counted from free pyridine's C bonded to H and 2 C (the mean of 2 such atoms, at 290.70 eV in r²SCAN) and free pyridine's C bonded to H and 2 C (the one at 291.01 eV in r²SCAN, 1.39 and 1.39 Å from its heavy neighbours); its own record has a doubt. At least one line's energy was slow to settle, probably as electrons drifted into a level that the hole pulls down, so every functional's value may include some or all of that transfer. At least one line's values, but for PBEsol's, are from a second start, which stops sooner, with less transfer of electrons, and where a transfer is real the first may be the better.", "HSE06": 1.37, "PBEsol": 1.2}, {"member": "amorphous Al₂O₃ with 7.2 F per nm²", "note": "1s of C in pyridine, bonded to H and 2 C; counted from free pyridine's C bonded to H and 2 C (the one at 290.70 eV in r²SCAN, 1.39 and 1.39 Å from its heavy neighbours); its sort is unchecked against measurements. Of its like atoms that share a line, only the one with the hole gives the shift. They differ in the gas, so a step to another member can include a change of atom.", "HSE06": 1.37, "PBEsol": 1.27}, {"member": "amorphous Al₂O₃ with 7.2 OH per nm²", "note": "1s of C in pyridine, bonded to H and 2 C; counted from free pyridine's C bonded to H and 2 C (the one at 290.70 eV in r²SCAN, 1.39 and 1.39 Å from its heavy neighbours). Of its like atoms that share a line, only the one with the hole gives the shift. They differ in the gas, so a step to another member can include a change of atom.", "r²SCAN": 0.32, "HSE06": 0.35, "PBEsol": 0.23}]}, {"quantity": "shift from the substrate's own line, of a surface atom that the species has changed, in eV", "methods_and_checks": ["Plane-wave PAW DFT in VASP 6.6.1, as the difference of total energies with and without a core hole, corrected on a surface for the hole's periodic images. Each functional takes the same structure, which r²SCAN+rVV10 in our DFT code relaxed, mostly from a learned potential's proposal. Each element's binding energies are tied to one measured line, so the functionals' agreement on their size shows little, and it's their changes between members that test them. The runs have a frozen core, and on our test molecules r²SCAN's 2p shifts of Al, Si, P and S were on average 6 to 7% larger than all-electron PySCF's, by up to 0.6 eV, and some metals' were off by as large a share or more. A small shift whose initial- and final-state parts nearly cancel can be off by a larger one. A member with unlike atoms of an element gives the sort that its note names. Unless the quantity names an element, that atom can be of another element from one member to the next, as the one that binds comes first. Outside metals each face has its own zero, its vacuum level, so a change of binding energy between faces includes that of their potentials, and spectra wouldn't show it as it stands. Members can differ in their site and coverage, and their own records have the known errors."], "members": [{"member": "bare amorphous Al₂O₃", "note": "2p3/2 of surface Al bonded to 4 O, and to N of the species", "r²SCAN": 0.37, "HSE06": 0.38, "PBEsol": 0.36}, {"member": "amorphous Al₂O₃ with 7.2 F per nm²", "note": "2p3/2 of surface Al bonded to F and 4 O, and to N of the species; its sort is unchecked against measurements", "r²SCAN": 0.34, "HSE06": 0.32, "PBEsol": 0.29}, {"member": "amorphous Al₂O₃ with 7.2 OH per nm²", "note": "2p3/2 of surface Al bonded to 5 O, and to N of the species", "r²SCAN": 0.48, "HSE06": 0.49, "PBEsol": 0.45}], "agreement": {"margin": 0.1, "all methods": {"on_each_member's_sign": {"agree": 3, "disagree": 0}, "on_each_pair's_order": {"agree": 1, "disagree": 0, "too_close_to_tell": 2}}, "HSE06 against r²SCAN": {"on_each_member's_sign": {"agree": 3, "disagree": 0}, "on_each_pair's_order": {"agree": 2, "disagree": 0, "too_close_to_tell": 1}, "mean_difference": 0.0, "mean_absolute_difference_as_percent_of_the_mean_size": 3.4, "mean_absolute_difference_in_changes_between_members_as_percent_of_their_mean_size": null}, "PBEsol against r²SCAN": {"on_each_member's_sign": {"agree": 3, "disagree": 0}, "on_each_pair's_order": {"agree": 1, "disagree": 0, "too_close_to_tell": 2}, "mean_difference": -0.03, "mean_absolute_difference_as_percent_of_the_mean_size": 7.6, "mean_absolute_difference_in_changes_between_members_as_percent_of_their_mean_size": null}}}]}